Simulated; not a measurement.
{"formula": "SnGeAsP", "space_group": "P3m1", "property": "Mössbauer parameters", "of": {"nucleus": "119Sn"}, "method": {"name": "r²SCAN+rVV10", "program": "dft", "known_error": "In our tests its isomer shifts missed 27 measured ones by 0.12 mm/s on average, and its splittings were typically a quarter off, and too large for tin(II)."}, "notes": ["The parameters are for atoms at rest. Velocities are for the γ ray of 23.87 keV. The splitting has the sign of eQVzz, for the excited level's tabulated quadrupole moment Q of −132 mb (Stone, IAEA, INDC(NDS)-0833, 2021).", "The isomer shift is against CaSnO₃ or SnO₂, from the density at the nucleus by a straight line that is fitted to the measured shifts of 27 sites. How well it ranks similar crystals hasn't been tested.", "Spin–orbit coupling is left out, which can move the gradients at and beside Sn. In our tests it moved some heavy elements' by next to nothing, and Bi's in Bi₂Se₃ by over half."], "caution": "The crystal's structure or ground state is in some doubt; see the notes after the results.", "structure": {"cell": {"a": 3.989, "c": 6.895}, "sites": [["Sn", "1a", 0, 0, 0], ["Ge", "1b", "1/3", "2/3", 0.489], ["As", "1c", "2/3", "1/3", 0.1819], ["P", "1a", 0, 0, 0.6364]], "relaxed_in": "r²SCAN+rVV10", "starting_structure": "a calculated one from the Alexandria database"}, "values": {"sites": {"Sn": {"isomer_shift_mm_per_s": 1.86, "quadrupole_splitting_mm_per_s": 0.05, "Vzz_1e21_V_per_m2": -0.6, "asymmetry": 0, "Vzz_axis": "along c (towards a neighbouring P)"}}}, "ground_state": {"method": "r²SCAN+rVV10", "program": "dft", "energy_above_hull_meV_per_atom": 105, "magnetic_order": "none"}, "notes_on_the_results": {"notes": ["By Löwdin's projections, Sn's valence shell holds 1.34 s and 2.28 p electrons, of which the p orbital along the axis of Vzz holds 0.74 electrons, and the two across it 0.77 each on average. These counts move charge from anions to cations, so they compare only between sites with like neighbours, and to about 0.03 electron. In our tests an imbalance of under 0.2 electron followed the gradient poorly. In a few test crystals an s electron was worth about +3.6 mm/s of shift, and a p electron −0.4.", "The remaining notes are on the crystal's structure and ground state.", "The ground state's bands, in r²SCAN+rVV10, touch or overlap only slightly, and that functional can close a real gap."]}, "run_times": {"this_property": ["r²SCAN+rVV10 single point with electric field gradients, 2 runs (4 atoms): 14 s (4,356 k-points) and 25 s (12,288 k-points) on 16 vCPUs (AMD EPYC).", "r²SCAN+rVV10 single point (4 atoms, 2,890 k-points): 34 s on 4 vCPUs (AMD EPYC).", "Together these used 13 vCPU-minutes."]}}